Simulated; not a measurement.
{"film": "amorphous In–Ga–Zn oxide (In:Ga:Zn = 1:2:1)", "defect": "an oxygen vacancy", "method": "Plane-wave PAW DFT in VASP 6.6.1, with the potentials In_d, Ga_d_GW, Zn, O and H, at 450 eV, in a periodic amorphous cell of about 72 metal atoms, made self-consistent at the one k-point (¼, ¼, ¼). Each run begins with a rough one in PBEsol, which in a charged cell gives a BRMIX warning, as it starts from neutral atoms. Every run is a single point at a structure that r²SCAN relaxed in our DFT code, in a cell that a learned potential had quenched. A defect's structure is a minimum from a search about one site. It needn't be the lowest there, nor its charge the stable one. The cell has one defect for about 100 O, and a uniform background cancels any charge. Its O are matched to the perfect film's by the least movement, which also names any vacant site, and a distance from the defect is from the nearest of that site and its H. r²SCAN and LAK are meta-GGAs, and HSE06 is a screened hybrid. A hyperfine coupling, as ESR or ENDOR sees it, is between the cell's one unpaired electron and a nucleus, with the atoms at rest, scalar relativity and no spin–orbit coupling. It has an isotropic (Fermi contact) part and a dipolar one, and its principal values include both. The core's polarisation is included for O, and left out for the metals. The nuclear g-factors are 5.586 for ¹H, −0.758 for ¹⁷O, 1.231 for ¹¹⁵In, 1.344 for ⁶⁹Ga and 0.350 for ⁶⁷Zn, from PySCF's table. An atom's spin is that within its own sphere, so the atoms' spins add up to less than one, and H's small sphere holds only about 37% of a neutral H atom's. The spread is the share of the atoms over which the spin lies, by the participation ratio of their spins' sizes. The pattern's standard deviation is that in field of all the ESR lines together, resolved splittings included, from the couplings of all the cell's In, Ga and H, taken as those isotopes, over all directions, at a g of 2 and in a much greater field. It isn't one line's width, and where one nucleus gives most of it, ESR may see separate lines. In, Ga and Zn count as bonded to O within 2.65, 2.35 and 2.5 Å, and to H within 2.45, 2.2 and 2.25, and H to O within 1.3.", "film's_making": "The film is modelled by 8 cubic, periodic and stoichiometric cells of 171 atoms, with no surface and no hydrogen of their own. A learned potential cooled each from a melt, at 10 K/ps from 1,900 to 700 K, at no pressure. r²SCAN relaxed the cells to zero pressure, though a cube keeps a shear stress of about 1 GPa, and aged them: it put a vacancy (neutral, and +2) or a proton at each O, or a hydride beside each metal atom, relaxed, undid that and relaxed again, and kept any form that was over 0.04 eV lower with no O–O or metal–metal bond. A wider search can still find lower ones. A sputtered or ALD film isn't made so, and its structure may differ.", "known_errors": "Such a form is almost never the stable one, and many sites have none. Of about 2,100, 99% lay over the mean of the two neighbouring charges in HSE06, and a neutral H atom by 1.7 to 3.2 eV. In eight small radicals in r²SCAN, each element's largest principal values were on average within 3% of those of PySCF with all electrons. In another, whose spin lies in a p orbital of O, r²SCAN's isotropic part there was 50% too large, and HSE06's 4%. At a Zn with spin in its d shell, the core's term that is left out can exceed the isotropic coupling. In six defects' cells in r²SCAN, four k-points moved the largest isotropic coupling by at most 3%, though in three the gap closed, so a larger cell, which wasn't tried, might not hold the electron so. LAK's and HSE06's values are at r²SCAN's structure, and would differ at their own. No second code has repeated a film.", "lab_check": "Against the largest principal values at ten nuclei, of interstitial Zn in ZnSe, H in CaF₂, muonium in MgO and the radicals ZnH, GaO and InO, HSE06's median miss was 5%, with eight within 30%, which passes our bars of 15% and three quarters. r²SCAN's was 5%, and LAK's 6%. But the only Ga and In among them, in GaO and InO, were 46 and 68% too small in HSE06, 30 and 44% in r²SCAN, and 10 and 12% in LAK. We found no measured coupling of a vacancy, or in a film.", "series": "Hyperfine couplings: oxygen vacancies in amorphous In–Ga–Zn oxide (In:Ga:Zn = 1:2:1)", "cell": {"name": "cell 3, site 125", "atoms_with_no_defect": "In18 Ga36 Zn18 O99", "side_Å": 12.83, "film's_density_g/cm³": 5.66}, "charge": "+1", "metals_about_the_vacant_site_in_the_perfect_film": "Ga2Zn", "atoms_within_4_Å_of_the_defect_or_described_below,_by_their_numbers_in_this_cell,_xyz_in_Å": "the vacant site: 0.00 0.00 0.00; Ga 40: -1.47 0.33 -0.73; Zn 55: 0.60 -0.10 1.95; O 79: 1.83 -1.33 1.18; Ga 31: 1.89 -1.66 -0.63; O 132: 1.46 -0.66 -2.12; O 139: -1.73 -0.79 -2.25; O 116: -0.48 1.43 2.57; O 162: 2.58 1.42 0.46; O 122: -1.52 1.75 -2.04; O 90: -3.08 0.20 0.25; O 74: 0.58 -2.89 -1.11; O 141: -1.72 2.82 0.47; Zn 57: -0.07 -1.96 -2.73; O 143: -0.48 -1.41 3.10; O 85: 1.48 2.08 -2.39; Ga 33: 2.12 2.68 -0.75; Zn 56: -2.50 1.65 1.83; O 148: -2.52 -2.47 1.10; In 6: -0.05 3.29 1.69; Ga 43: 2.48 0.59 -2.97; Zn 64: -1.03 -3.06 2.22; Ga 39: -4.77 0.72 -0.43; In 11: -3.42 -2.06 -3.11", "electrons": "one more than O²⁻, OH⁻, H⁻ and H₂ need", "spin's_spread": {"r²SCAN": 0.022, "LAK": 0.024, "HSE06": 0.02}, "atom_with_the_most_spin_in_its_sphere": {"r²SCAN": "Ga 40", "LAK": "Ga 40", "HSE06": "Ga 40"}, "nuclei,_which_are_any_H_and_the_atoms_with_the_most_spin_or_contact_density": [{"nucleus": "⁶⁹Ga of atom 40", "neighbours": "O at 1.89, 1.90 and 1.93 Å; nearest metal Ga at 2.88 Å", "from_the_defect_Å": 1.68, "in_the_perfect_film": "O at 1.79, 1.84, 1.89 and 1.89 Å; nearest metal Ga at 2.84 Å", "moved_from_there_Å": 0.12, "spin_in_s,_p_and_d": {"r²SCAN": "0.173 0.134 0.000", "LAK": "0.176 0.130 -0.002", "HSE06": "0.179 0.134 0.003"}, "isotropic_coupling_MHz": {"r²SCAN": 3369, "LAK": 3499, "HSE06": 3454}, "principal_values_MHz": {"r²SCAN": [3289, 3290, 3530], "LAK": [3414, 3415, 3668], "HSE06": [3372, 3372, 3619]}}, {"nucleus": "¹⁷O of atom 90", "neighbours_(and_how_many_O_each_metal_has)": "Ga at 1.89 Å (3 O), Ga at 1.90 Å (5 O), Ga at 2.09 Å (5 O), Zn at 2.23 Å (5 O)", "from_the_defect_Å": 3.09, "in_the_perfect_film": "Ga at 1.84 Å (4 O), Ga at 1.89 Å (5 O), Ga at 2.09 Å (5 O), Zn at 2.27 Å (5 O)", "moved_from_there_Å": 0.06, "spin_in_s,_p_and_d": {"r²SCAN": "0.007 0.045 0.000", "LAK": "0.007 0.049 0.000", "HSE06": "0.008 0.045 0.000"}, "isotropic_coupling_MHz": {"r²SCAN": -63.8, "LAK": -65.4, "HSE06": -65.9}, "principal_values_MHz": {"r²SCAN": [-54.3, -54.7, -82.5], "LAK": [-56.0, -56.3, -84.0], "HSE06": [-56.3, -56.6, -84.8]}}, {"nucleus": "¹⁷O of atom 139", "neighbours_(and_how_many_O_each_metal_has)": "Ga at 1.90 Å (3 O), Ga at 1.91 Å (5 O), Zn at 2.09 Å (5 O), In at 2.28 Å (6 O)", "from_the_defect_Å": 2.95, "in_the_perfect_film": "Ga at 1.89 Å (4 O), Ga at 1.91 Å (5 O), Zn at 2.14 Å (4 O), In at 2.29 Å (6 O)", "moved_from_there_Å": 0.09, "spin_in_s,_p_and_d": {"r²SCAN": "0.004 0.037 0.000", "LAK": "0.004 0.040 0.000", "HSE06": "0.005 0.036 0.000"}, "isotropic_coupling_MHz": {"r²SCAN": -38.8, "LAK": -40.5, "HSE06": -39.0}, "principal_values_MHz": {"r²SCAN": [-31.0, -31.1, -54.4], "LAK": [-32.6, -32.8, -56.1], "HSE06": [-31.4, -31.5, -54.3]}}, {"nucleus": "⁶⁷Zn of atom 55", "neighbours": "O at 1.91, 1.97, 2.05 and 2.12 Å; nearest metal In at 3.04 Å", "from_the_defect_Å": 2.04, "in_the_perfect_film": "O at 2.01, 2.05, 2.06, 2.06 and 2.10 Å; nearest metal Ga at 2.80 Å", "moved_from_there_Å": 0.06, "spin_in_s,_p_and_d": {"r²SCAN": "0.002 0.006 0.013", "LAK": "0.000 0.005 0.015", "HSE06": "0.003 0.007 0.010"}, "isotropic_coupling_MHz": {"r²SCAN": 7.5, "LAK": 0.3, "HSE06": 10.3}, "principal_values_MHz": {"r²SCAN": [3.4, 7.2, 11.9], "LAK": [0.0, -4.2, 5.0], "HSE06": [6.7, 9.7, 14.6]}}, {"nucleus": "⁶⁹Ga of atom 39", "neighbours": "O at 1.84, 1.86, 1.90, 1.97 and 2.24 Å; nearest metal Zn at 2.95 Å", "from_the_defect_Å": 4.84, "in_the_perfect_film": "O at 1.82, 1.86, 1.89, 2.02 and 2.14 Å; nearest metal Zn at 3.01 Å", "moved_from_there_Å": 0.07, "spin_in_s,_p_and_d": {"r²SCAN": "0.005 0.004 0.001", "LAK": "0.005 0.004 0.001", "HSE06": "0.005 0.004 0.001"}, "isotropic_coupling_MHz": {"r²SCAN": 96, "LAK": 89, "HSE06": 85}, "principal_values_MHz": {"r²SCAN": [93, 93, 102], "LAK": [86, 86, 96], "HSE06": [82, 82, 92]}}, {"nucleus": "¹¹⁵In of atom 11", "neighbours": "O at 2.09, 2.13, 2.15, 2.21, 2.28 and 2.41 Å; nearest metal Ga at 3.15 Å", "from_the_defect_Å": 5.06, "in_the_perfect_film": "O at 2.09, 2.14, 2.19, 2.19, 2.29 and 2.47 Å; nearest metal Ga at 3.19 Å", "moved_from_there_Å": 0.13, "spin_in_s,_p_and_d": {"r²SCAN": "0.001 0.001 0.001", "LAK": "0.001 0.001 0.001", "HSE06": "0.001 0.001 0.001"}, "isotropic_coupling_MHz": {"r²SCAN": 44.4, "LAK": 36.3, "HSE06": 38.9}, "principal_values_MHz": {"r²SCAN": [42.5, 42.8, 47.9], "LAK": [34.3, 34.6, 39.9], "HSE06": [37.0, 37.2, 42.5]}}], "ESR_pattern's_standard_deviation_mT": {"whole": {"r²SCAN": 134.9, "LAK": 140.0, "HSE06": 138.2}, "without_the_nucleus_that_adds_most": {"r²SCAN": 7.5, "LAK": 6.3, "HSE06": 6.6}}, "run_times": ["r²SCAN single point with spin, and hyperfine couplings, in VASP (170 atoms): 2,521 s on 16 vCPUs (AMD EPYC).", "LAK single point with spin, and hyperfine couplings, in VASP (170 atoms): 2,025 s on 16 vCPUs (AMD EPYC).", "HSE06 single point with spin, and hyperfine couplings, in VASP (170 atoms): 4,128 s on 32 vCPUs (AMD EPYC)."]}